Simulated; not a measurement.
{"formula": "In2(O2)F6", "space_group": "Fmmm", "property": "effective masses", "method": {"name": "r²SCAN+rVV10 without spin–orbit coupling or phonons, as the bare bands' conductivity masses, averaged over each edge's carriers at 300 K", "program": "The DFT code and BoltzTraP2 26.3.1", "known_error": "We have no test on magnets or on bands as narrow as its holes', whose masses depend strongly on the functional, and whose real carriers often hop as small polarons."}, "notes": ["The layers lie in the ab plane.", "A carrier's mass is the harmonic mean over directions.", "The distance to the next band is the least at one k-point, among the states within 0.1 eV of the edge.", "A density-of-states mass is that of one band with both spins which would hold as many carriers.", "Spin–orbit coupling on its heavy atoms can change the masses markedly.", "The moments are held in their order, which a real crystal may have lost at 300 K. Another order, even of nearly the same energy, can halve or double a heavy mass.", "Values are capped at 50 mₑ. A heavier mass is only rough, and the interpolation's noise can make it far too light.", "Coordinates of k are in the reciprocal axes of the conventional cell.", "The remaining notes are on the crystal's structure and ground state.", "Where the moments lie on non-metals, the gap in r²SCAN+rVV10 can be far narrower than a hybrid functional's.", "r²SCAN+rVV10 can choose the wrong magnetic order, or give one to a crystal that really has none."], "caution": "The crystal's structure or ground state is in some doubt; see the notes after the results.", "structure": {"cell": {"a": 6.527, "b": 8.291, "c": 12.473}, "sites": [["In", "8f", 0.25, 0.25, 0.25], ["O", "8g", 0.0923, 0, 0], ["F", "8d", 0.25, 0, 0.25], ["F", "16m", 0, 0.2431, 0.3545]], "relaxed_in": "r²SCAN+rVV10", "starting_structure": "a calculated one from the Alexandria database"}, "values": {"electron_mass_mₑ": 0.75, "electron_masses_by_direction_mₑ": {"along a": 0.57, "along b": 0.59, "along c": 1.7}, "electron_mass_within_layers_mₑ": 0.58, "electron_density_of_states_mass_mₑ": 0.62, "effective_density_of_conduction_states_at_300_K_per_cm3": 1.2e+19, "conduction_bottom_at": "Γ", "distance_to_the_next_conduction_band_of_its_spin_eV": 0.34, "distance_to_the_conduction_bottom_of_the_other_spin_eV": 0.03, "hole_mass_mₑ": "over 50", "hole_masses_by_direction_mₑ": {"along b": "over 50", "along a": "over 50", "along c": "over 50"}, "hole_mass_within_layers_mₑ": "over 50", "hole_density_of_states_mass_mₑ": 23, "effective_density_of_valence_states_at_300_K_per_cm3": 2.8e+21, "valence_top_at": "zone-boundary point k = (0, 1, 1)", "distance_to_the_next_valence_band_of_its_spin_eV": 0.0, "distance_to_the_valence_top_of_the_other_spin_eV": 2.75}, "ground_state": {"method": "r²SCAN+rVV10", "program": "dft", "energy_above_hull_meV_per_atom": 91, "magnetic_order": "ferromagnetic", "kind_of_order_is_decided_in_this_method": false}, "notes_on_the_results": {"notes": ["Holes, whose edge lies at the zone-boundary point k = (0, 1, 1): 90 mₑ along b, 130 along a and 300 along c, with a harmonic mean of 140. Within the layers the mass runs from 90 mₑ along b to 130 along a, with a harmonic mean of 110. Their density-of-states mass, that of one band with both spins which would hold as many carriers as all their valleys do, is 23.4 mₑ. At the edge's own wavevector, the next band of its spin lies 0.04 eV lower. Among the states within 0.1 eV of the edge, that vertical distance falls to zero. The other spin's edge lies about 2.75 eV lower.", "The remaining notes are on the crystal's structure and ground state.", "The magnetic order is undecided, since the lowest states are too close to rank with confidence."]}, "run_times": {"this_property": ["r²SCAN+rVV10 single point with band energies, 5 runs (10 atoms, 256 k-points, spin-polarised): from 11 s (bands at 65 k-points) to 24 s (bands at 320 k-points) on 16 vCPUs (AMD EPYC), summing to 83 s.", "BoltzTraP2, band interpolation and Boltzmann transport (10 atoms, 6 bands, 302 irreducible k-points): 5 s on 4 vCPUs (AMD EPYC).", "Together these used 22 vCPU-minutes."]}}